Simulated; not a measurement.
{"formula": "Fe7Pt", "space_group": "Im-3m", "property": "Bader charges", "method": {"name": "r²SCAN, with Bader's analysis of the density", "program": "our DFT code", "known_error": "In our tests on over 100 crystals, our DFT code's and VASP's mean charges of an element differed by 0.01 e in the median, and by about 0.3 e at most, in perchlorates, where our DFT code's match a calculation with all the electrons."}, "notes": ["Sites are numbered by element in the order of the structure's list, and are given only where an element's atoms differ by 0.05 e or more.", "A Bader charge is not an oxidation state: in a salt it's usually smaller, and in an alloy it also counts how the atoms share the space.", "Our own script averages the atoms' charges, and gives any maximum of the density on a bond between two like atoms of a non-metal or metalloid to those atoms.", "Electrons between the atoms, as in an electride, count as an atom's unless the density has a maximum there.", "The values leave out spin–orbit coupling.", "The remaining notes are on the crystal's structure and ground state.", "r²SCAN puts the magnetic metals Cr, Fe and Co too low in energy beside many of their compounds, so one that has been made can seem unstable, most of all where that element is among its competing phases.", "r²SCAN can give a metal moments that are too large, or that the real one lacks, and can choose the wrong order."], "structure": {"cell": {"a": 5.827}, "sites": [["Fe", "6b", 0, 0.5, 0.5], ["Fe", "8c", 0.25, 0.25, 0.25], ["Pt", "2a", 0, 0, 0]], "relaxed_in": "r²SCAN", "starting_structure": "a calculated one, made by putting other elements into a structure from the Materials Project or the Crystallography Open Database and relaxing it with the learned potential PET-OMat"}, "values": {"mean_charges_e": {"Fe": 0.19, "Pt": -1.32}, "charges_of_unlike_sites_e": {"Fe1": 0.1, "Fe2": 0.26}, "mean_basin_volumes_Å3": {"Fe": 11.5, "Pt": 18.6}}, "ground_state": {"method": "r²SCAN", "program": "our DFT code", "energy_above_hull_meV_per_atom": 9, "magnetic_order": "ferromagnetic"}, "notes_on_the_results": {"notes": ["The remaining notes are on the crystal's structure and ground state.", "Another structure of this formula, one from our own calculations in space group Cmmm, lies 5 meV per atom below the crystal."]}, "run_times": {"this_property": ["Our DFT code, r²SCAN single point with Bader charges (8 atoms, 10×10×10 k-mesh, spin-polarised): 42 s on 4 vCPUs (AMD EPYC)."]}}